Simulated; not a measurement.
{"formula": "Ba3TiS5", "space_group": "I4/mcm", "property": "large polarons", "method": {"name": "r²SCAN+rVV10, by Fröhlich's model and Feynman's solution of it, from the band masses, the Born charges and the vibrations at Γ, with the response to a field in r²SCAN", "program": "dft", "known_error": "In our tests on six simple semiconductors and halides, the electrons' coupling lay within 20% of the value that follows from measurements in five (listed by Devreese, arXiv:cond-mat/0004497) and was half of it in CuCl (whose measured phonon we took from memory), and holes, edges of d or f bands and compounds of Pb, Bi or Po weren't tested."}, "notes": ["Masses are in electron masses, at the polar phonons' energy from each band edge, and α is the Fröhlich coupling. The model leaves out short-range forces, which can trap a carrier whatever its α.", "Here k is in the reciprocal vectors of the cell that is given.", "The remaining notes are on the crystal's structure and ground state.", "The gap in r²SCAN+rVV10 is typically 20 to 30% too narrow, by our tests."], "values": {"electron_frohlich_coupling": 4.11, "electron_polaron_binding_meV": 107, "electron_polaron_mass_m_e": 5.2, "hole_frohlich_coupling": 2.5, "hole_polaron_binding_meV": 64, "hole_polaron_mass_m_e": 1.3, "mean_longitudinal_polar_phonon_meV": 25}, "structure": {"cell": {"a": 8.421, "c": 13.869}, "sites": [["Ba", "4a", 0, 0, 0.25], ["Ba", "8h", 0.1612, 0.6612, 0], ["Ti", "4b", 0, 0.5, 0.25], ["S", "4c", 0, 0, 0], ["S", "16l", 0.1492, 0.6492, 0.3478]], "relaxed_in": "r²SCAN+rVV10", "starting_structure": "a measured one from the Crystallography Open Database"}, "ground_state": {"method": "r²SCAN+rVV10", "program": "dft", "energy_above_hull_meV_per_atom": 0, "magnetic_order": "none"}, "notes_on_the_results": {"notes": ["ε∞ is 5.51 and ε₀ is 16.5, and 1/ε∞ − 1/ε₀, as a mean over directions, is 0.119. The longitudinal polar modes that screen most lie between 9 and 61 meV. One mean stands for them only roughly.", "Electrons, at the zone-boundary point k = (0, 0, 1): the conductivity mass is 2.0, and α uses ⟨√m⟩² = 2.0. Summed over the polar modes, α is 4.11, and with a mean phonon of 24 meV the length √(ħ/2mω) is 8.9 Å. The polaron is bound by 107 meV, and its mass is 5.2. Another valley at the zone-boundary point k = (0.5, 0.5, 0), 0.08 eV further from the gap, is left out.", "Holes, at the zone-boundary point k = (0, 0, 1): the conductivity mass is 0.67, and α uses ⟨√m⟩² = 0.76. Summed over the polar modes, α is 2.50, and with a mean phonon of 25 meV the length √(ħ/2mω) is 14.2 Å. The polaron is bound by 64.1 meV, and its mass is 1.3. With the band's anisotropy, the coupling is taken to add to the polaron's mass as α = 3.02 would in a round band. By direction and band, the masses run from about 0.34 to 1.3 or more, so one mass stands for them only roughly. Another valley at the zone-boundary point k = (0.5, 0.5, 0), 0.12 eV further from the gap, is left out."]}, "run_times": {"this_property": ["r²SCAN+rVV10 finite-difference Γ-point phonons with their ground state (18 atoms, 32 k-points): 3.1 min on 16 vCPUs (Intel Xeon).", "r²SCAN DFPT permittivity and Born charges with their ground state (18 atoms, 32 k-points, 32-point k-mesh for the density and further k-points of its own for the field's response): 24 s on 16 vCPUs (AMD EPYC).", "r²SCAN+rVV10 single point with band energies, 3 runs (18 atoms, 3×3×3 k-mesh): from 7 s to 16 s (both of those: bands at 14 k-points) on 16 vCPUs, summing to 33 s.", "r²SCAN+rVV10 single point with band energies, 4 runs (18 atoms, 3×3×3 k-mesh): from 8 s to 9 s (both of those: bands at 10 k-points) on 4 vCPUs (AMD EPYC), summing to 34 s.", "Together these used 67 vCPU-minutes."]}}